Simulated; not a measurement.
{"formula": "Er5Si4", "space_group": "P2_1/c", "property": "Bader charges", "method": {"name": "r²SCAN, with Bader's analysis of the density", "program": "our DFT code", "known_error": "In our tests on ten compounds of lanthanides with 4f in the core, our DFT code's charge on the lanthanide was 0.03 to 0.08 e higher than VASP's, and no other element's differed by more."}, "notes": ["Sites are numbered by element in the order of the structure's list, and are given only where an element's atoms differ by 0.05 e or more.", "A Bader charge is not an oxidation state: in a salt it's usually smaller, and in an alloy it also counts how the atoms share the space.", "Our own script averages the atoms' charges, and gives any maximum of the density on a bond between two like atoms of a non-metal or metalloid to those atoms.", "Electrons between the atoms, as in an electride, count as an atom's unless the density has a maximum there.", "The remaining notes are on the crystal's structure and ground state.", "Er is calculated as trivalent, with its 4f electrons held in the core, so their moment and levels are left out. Its PAW file is pslibrary's, regenerated with an added f projector that was set by agreement with VASP."], "caution": "The crystal's structure or ground state is in some doubt; see the notes after the results.", "structure": {"cell": {"a": 14.428, "b": 7.573, "c": 7.414, "beta": 94.03}, "sites": [["Er", "4e", 0.1011, 0.1802, 0.4902], ["Er", "4e", 0.1193, 0.6641, 0.6397], ["Er", "4e", 0.2459, 0.0034, 0.8234], ["Er", "4e", 0.3778, 0.678, 0.6721], ["Er", "4e", 0.3988, 0.1835, 0.5216], ["Si", "4e", 0.0428, 0.5331, 0.2901], ["Si", "4e", 0.2518, 0.6092, 0.9517], ["Si", "4e", 0.2521, 0.1303, 0.2084], ["Si", "4e", 0.4588, 0.5276, 0.3536]], "relaxed_in": "r²SCAN", "starting_structure": "a measured one from the Crystallography Open Database"}, "values": {"mean_charges_e": {"Er": 1.46, "Si": -1.83}, "charges_of_unlike_sites_e": {"Er1": 1.53, "Er2": 1.45, "Er3": 1.4, "Er4": 1.43, "Er5": 1.49, "Si1": -1.97, "Si2": -1.82, "Si3": -1.78, "Si4": -1.73}, "mean_basin_volumes_Å3": {"Er": 17.2, "Si": 29.0}}, "ground_state": {"method": "r²SCAN", "program": "our DFT code", "energy_above_hull_meV_per_atom": 18, "magnetic_order_without_4f_moments": "ferromagnetic", "kind_of_order_is_decided_in_this_method": false}, "notes_on_the_results": {"notes": ["The remaining notes are on the crystal's structure and ground state.", "The magnetic order is undecided, since the lowest states are too close to rank with confidence. DFT often gives a metal weak moments, outside its 4f shells, that the real one lacks, so this one's may not be real. In the real crystal, ordered 4f spins can induce such weak moments, and set their order."]}, "run_times": {"this_property": ["Our DFT code, r²SCAN single point with Bader charges (36 atoms, 120 k-points, spin-polarised): 3.8 min on 16 vCPUs (AMD EPYC)."]}}